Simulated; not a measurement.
{"formula": "CaSO4", "space_group": "P6_222", "property": "dielectric response", "method": {"name": "r²SCAN perturbation theory, at 0 K", "program": "dft", "known_error": "In our tests against measurements, in r²SCAN, electronic permittivities of main-group and closed-shell compounds were typically 4% too high (65 crystals), and static ones under 20 were 4% off (85, mostly measured at room temperature)."}, "notes": ["The indices and the reflectance, at normal incidence, hold well below the gap and above the vibrations, and the polarisability is by Clausius and Mossotti's relation. A single permittivity is a mean over directions, and the single index and the reflectance follow from the mean electronic permittivity. The principal indices are listed lowest first, and the birefringence is their spread.", "Tensors have x along a and y in the plane of a and b, and a Born tensor is that of the atom at its site's listed position, with a row for each direction of the field.", "The listed frequencies are harmonic, at Γ and transverse, with each degenerate set given once. Stability away from Γ wasn't calculated.", "The static permittivity is for a cell that keeps its shape, so it leaves out any part from a piezoelectric strain.", "The remaining notes are on the crystal's structure and ground state.", "A real form can lie above another if it is made at high pressure or temperature. DFT can also misrank two forms, as r²SCAN puts rutile above anatase, and hcp Co above bcc.", "The gap in r²SCAN is typically 20 to 30% too narrow, by our tests."], "structure": {"cell": {"a": 6.987, "c": 6.28}, "sites": [["Ca", "3c", 0.5, 0, 0], ["S", "3d", 0.5, 0, 0.5], ["O", "12k", 0.1363, 0.4472, 0.3082]], "relaxed_in": "r²SCAN", "starting_structure": "a measured one from the Crystallography Open Database"}, "values": {"static_permittivity": 5.95, "electronic_permittivity": 2.34, "ionic_permittivity": 3.61, "refractive_index": 1.53, "principal_refractive_indices": [1.507, 1.507, 1.574], "birefringence": 0.066, "reflectance_below_the_gap": 0.044, "electronic_polarisability_Å3_per_formula_unit": 6.52, "static_permittivity_tensor": [[5.09, 0, 0], [0, 5.09, 0], [0, 0, 7.67]], "electronic_permittivity_tensor": [[2.27, 0, 0], [0, 2.27, 0], [0, 0, 2.48]], "born_charges_e": [{"site": "Ca", "mean": 2.51, "tensor": [[1.89, 0, 0], [0, 2.93, 0], [0, 0, 2.7]]}, {"site": "S", "mean": 3.46, "tensor": [[2.79, 0, 0], [0, 3.72, 0], [0, 0, 3.86]]}, {"site": "O", "mean": -1.49, "tensor": [[-2.01, 0.09, -0.53], [-0.01, -0.82, 0.05], [-0.55, 0.11, -1.64]]}], "infrared_active_frequencies_cm-1": [115, 123, 151, 169, 208, 226, 256, 580, 622, 656, 1102, 1136, 1147], "permittivity_that_each_adds": [0.0, 0.08, 0.01, 0.27, 1.55, 0.12, 1.09, 0.06, 0.0, 0.05, 0.22, 0.13, 0.03], "other_optical_frequencies_cm-1": [42, 123, 130, 142, 177, 197, 215, 220, 276, 415, 445, 480, 499, 595, 609, 666, 1012, 1021, 1098, 1157, 1173], "highest_polar_longitudinal_frequency_cm-1": 1231}, "measured": ["Measured on CaSO4 (anhydrite, Cmcm): electronic permittivity 2.5 (polycrystal, optical frequencies).", "Measured on CaSO4 (anhydrite, Cmcm): electronic permittivity 2.5 (polycrystal, at optical frequencies).", "Measured on CaSO4 (Cmcm): highest zone-centre phonon 1160 cm⁻¹ (Raman).", "Measured: refractive index 1.505 (soluble anhydrite).", "Measured on CaSO4 (anhydrite, Cmcm): size of the birefringence 0.045 (at 589 nm).", "Measured on CaSO4 (anhydrite, Cmcm): size of the birefringence 0.044 (at 589 nm).", "Measured on CaSO4 (anhydrite, Cmcm): static permittivity 6.3.", "Measured on CaSO4 (Cmcm): static permittivity 5.6.", "Measured on CaSO4 (anhydrite, Cmcm): static permittivity 6.3 (electromagnetic well-logging value)."], "ground_state": {"method": "r²SCAN", "program": "dft", "energy_above_hull_meV_per_atom": 13, "magnetic_order": "none"}, "notes_on_the_results": {"notes": ["Of the 3.61 that the ions add to the mean permittivity, 1.55 comes from the vibration at 208 cm⁻¹ (kinetic energy 69% Ca and 26% O) and 1.09 from that at 256 cm⁻¹ (58% Ca and 34% O). The lowest vibration that adds 0.1 or more is at 169 cm⁻¹ (70% O and 21% Ca), and adds 0.27. The polar vibrations' mean frequency, weighted by what each adds and taken over inverse squares, is 233 cm⁻¹. That leaves out those under 169 cm⁻¹, which together add only 0.09.", "The lowest optical vibration's kinetic energy is 56% O, 29% S and 15% Ca, and the highest one's 56% O and 43% S.", "The remaining notes are on the crystal's structure and ground state.", "The crystal lies 13 meV per atom above another structure of this formula, a measured one (COD 9017811) in space group Cmcm."]}, "run_times": {"this_property": ["r²SCAN DFPT Γ-point phonons, permittivity and Born charges with their ground state (18 atoms, 4×4×4 k-mesh, further k-points of its own for the field's response): 37 s on 16 vCPUs (AMD EPYC)."]}}